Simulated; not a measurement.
{"fragment": "chain-C6", "formula": "C6", "abbreviations": {"chain-C6": "a chain of bare carbon atoms, C6"}, "face": "θ-CuAl₂(001)", "about": "Part of a survey of atoms and small clusters of C, B, Si and P, some with N or O, which a precursor or co-reactant might leave in the thermal atomic layer deposition of CuAl2 on itself. The slab was cut from the crystal at rev-vdW-DF2's lattice (a = 6.044, c = 4.870 Å), and is 7.1 Å thick, with its lowest 55% of atoms held and Al outermost. In rev-vdW-DF2 it had the lowest surface energy of 29 endings of 9 low-index faces that aren't polar, each in its smallest cell, at chemical potentials midway between those of the film's equilibria with its two neighbouring solids. In rev-vdW-DF2's tests of this slab with Cl, CO and an adatom, a finer k-mesh than the energies' moved an energy of adsorption by up to 0.07 eV (5.8%), a wider cell (where the site was the same) by 0.02 eV (1.8%), and more held layers by 0.10 eV (8.0%), where the percentages are of those energies' mean size. The film is taken to be this form of the crystal, though it may grow in another, or be amorphous.", "method": "Plane-wave PAW DFT. rev-vdW-DF2 made the structures and vibrations, from starts that learned potentials proposed, and r²SCAN+rVV10, optB88-vdW and RPBE are single points on those structures. optB88-vdW is close kin to rev-vdW-DF2, so their agreement shows little, and RPBE has no dispersion, so it binds large fragments too weakly. A star marks what is adsorbed. Each fragment is alone in its cell on a clean face, where a film that grows is crowded and rough. Energies are electronic, with no zero-point energy unless they say so. The slab is Al64Cu24, with its lowest 48 atoms held, in a cell of 1.46 nm² by 22.5 Å, with a dipole correction. Its k-mesh is 3×3 for structures and 3×3 for energies, which are extrapolated from a Gaussian smearing of 0.2 eV. Each energy had a search for lower electronic states. rev-vdW-DF2's also tested for a magnet, and the other methods have spin only where it found one. Free molecules and solids were relaxed in rev-vdW-DF2 too, in cells and meshes of their own, and each method has one cutoff for them and the slab. Atoms count as bonded within 1.22 times the sum of their covalent radii plus 0.1 Å, and hollows of different stacking aren't told apart. Wavenumbers are with the slab held still, so by the reduced mass the stretch of a bond to one of its atoms is too low, by up to about half where that atom is much the lighter.", "search": "The learned potential PET-MAD relaxed 112 starts, which were made by docking it at random sites. It then tried 96 changes to the lowest. Another learned potential relaxed 144 more starts. DFT relaxed 5 of the proposed structures.", "known_errors": ["Against 9 binding energies of H, O and small molecules on Ru, Rh and Ir, derived from measurements, the mean absolute error was 0.33 eV (29% of the mean size) in rev-vdW-DF2, 0.49 (43%) in r²SCAN+rVV10, 0.33 (29%) in optB88-vdW and 0.29 (25%) in RPBE. In rev-vdW-DF2, all of them were too strong. RPBE's error is mostly that of NH₃ and two alkanes, which it binds too weakly or not at all. In rev-vdW-DF2, 7 differences between them of over 0.2 eV (0.61 on average) were 25% off, and 100% had the right sign. So rev-vdW-DF2 missed our pass mark (0.2 eV and 25%, with differences under 50% off and 85% right in sign). Trends between faces are barely tested. No measured case had a halogen, a precursor or a large ligand, or was on Mo or a compound.", "No measured case had B, Si, P, a bare cluster or a C–C scission, and the error in an energy of formation grows with each atom.", "A random 75 early fragments were searched again, about three times as hard and from another seed. In rev-vdW-DF2 that found a state over 0.1 eV lower (3% of a mean formation energy) in 6 of them, by at most 0.8 eV. The larger ones among them had had about 50 to 65 starts on PET-MAD, where later ones have 112."], "first_starts_that_became_something_else_on_PET-MAD": {"cyclo[C(C)CCCC]*": 1}, "formation_energy_eV": {"reaction": "6 CH4(g) → chain-C6* + 12 H2(g)", "rev-vdW-DF2": 10.64, "r²SCAN+rVV10": 11.75, "optB88-vdW": 10.36, "RPBE": 11.94, "range": "1.58 eV, 14% of their mean size (1.39 eV without RPBE)", "signs": "agree"}, "formation_energy_per_atom_eV": {"rev-vdW-DF2": 1.77, "r²SCAN+rVV10": 1.96, "optB88-vdW": 1.73, "RPBE": 1.99}, "in_rev-vdW-DF2": {"bonded": "C to 3 Al (×2); C to 1 Al (×2)", "bonds_to_the_slab_Å": {"C1–Al(s)": [2.0, 2.05, 2.1], "C2–Al(s)": [2.15], "C5–Al(s)": [2.2], "C6–Al(s)": [1.95, 2.03, 2.28]}, "own_bonds_Å": {"C1–C2": 1.38, "C2–C3": 1.28, "C3–C4": 1.33, "C4–C5": 1.28, "C5–C6": 1.37}, "bader_charge_e": -4.12, "bader_charges_e": {"C1": -1.56, "C2": -0.41, "C3": -0.13, "C4": -0.11, "C5": -0.43, "C6": -1.47}, "work_function_eV": {"clean": 4.06, "with_it": 4.43}, "largest_move_of_a_slab_atom_Å": 0.69, "wavenumbers_cm-1": "104 170 210 253 292 328 352 372 403 407 460 480 508 754 1113 1397 1855 1901", "poses_and_their_eV_above_it_on_the_structures_mesh": [["C to 3 Al (×2); C to 1 Al (×2)", 0.0], ["C to 3 Al (×2); C to 1 Al", 0.17], ["C to 3 Al (×2); C to 2 Al; C to 1 Al (×2)", 0.21], ["C to 2 Al and 1 Cu; C to 1 Al and 1 Cu; C to 1 Al (×3); C to 2 Al", 0.23]], "structure_Å": "C1 0.00 0.00 1.34; C2 0.11 1.19 2.03; C3 0.24 2.42 2.33; C4 0.31 3.75 2.36; C5 0.24 4.98 2.02; C6 0.07 6.13 1.29; Al(s) -1.51 -0.69 0.23; Al(s) 0.58 1.47 -0.05; Al(s) 1.32 -1.29 0.45; Al(s) 1.46 4.66 0.21; Al(s) -1.34 5.60 -0.07; Al(s) 0.79 7.69 0.35"}, "run_times": ["a search for a fragment's poses with the learned potential PET-MAD (94 atoms): 615 s on 16 vCPUs (AMD EPYC).", "relaxations with a learned potential, and not DFT (94 atoms): 13 s on one shared H100.", "rev-vdW-DF2 relaxation of a slab, 6 runs (88 to 94 atoms): 45 to 346 s each on 16 vCPUs (AMD EPYC, Intel Xeon).", "rev-vdW-DF2 single point on a slab, with a search for lower electronic states, 3 runs (88 to 94 atoms): 23 to 527 s each on 16 vCPUs (AMD EPYC, Intel Xeon).", "r²SCAN+rVV10 single point on a slab, with a search for lower electronic states, 2 runs (88 to 94 atoms): 96 to 145 s each on 16 vCPUs (AMD EPYC).", "optB88-vdW single point on a slab, with a search for lower electronic states, 2 runs (88 to 94 atoms): 29 to 87 s each on 16 vCPUs (AMD EPYC).", "RPBE single point on a slab, with a search for lower electronic states, 2 runs (88 to 94 atoms): 28 to 86 s each on 16 vCPUs (AMD EPYC, Intel Xeon).", "rev-vdW-DF2 force constants of an adsorbate by finite differences in the DFT code (94 atoms): 801 s on 16 vCPUs (AMD EPYC)."]}